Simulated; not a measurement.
{"material": "amorphous Zn₇₉Al₂₁ oxide", "nominal_atomic_percent": {"Al": 9.98, "O": 52.49, "Zn": 37.53}, "how_its_cells_were_made": "The learned potential PET-MAD-S 1.6 cooled 6 melts of about 100 atoms (starting temperature 2900 to 3500 K) at 63 to 230 K/ps, with its pressure corrected to DFT's, to 45% of their starting temperature, and then to 300 K in a few ps. VASP, in r²SCAN+rVV10 without spin, then relaxed each glass's atoms and volume at 0 K. Springs kept the hot anions from pairing. So fast a quench leaves more disorder than a real glass has, and the composition may really crystallise or unmix.", "cell": "Number 5 of 6. One cell's values scatter about the glass's.", "atoms_in_the_cell": {"Al": 10, "O": 52, "Zn": 37}, "structure": {"method": "A learned potential's quench, last relaxed in r²SCAN+rVV10 by our DFT code.", "cubic_cell_side_angstrom": 10.719, "positions_angstrom": {"Al": [[1.6, 5.16, 9.55], [1.5, 4.85, 4.52], [5.5, 1.46, 0.33], [4.79, 8.94, 10.59], [0.76, 9.77, 6.45], [2.42, 9.21, 3.91], [4.08, 3.78, 5.83], [0.68, 10.31, 1.59], [10.38, 4.6, 7.15], [1.58, 2.01, 7.38]], "O": [[0.7, 1.32, 1.5], [8.73, 5.22, 7.36], [9.12, 1.8, 3.42], [3.89, 5.04, 2.08], [9.91, 10.33, 7.04], [6.8, 8.49, 6.37], [5.62, 5.36, 10.01], [1.76, 3.36, 3.63], [3.56, 7.87, 4.05], [2.05, 1.61, 9.08], [10.11, 9.51, 2.58], [4.43, 7.75, 1.11], [5.23, 1.88, 9.38], [10.04, 1.1, 9.49], [0.99, 8.98, 4.92], [3.66, 9.3, 9.33], [9.7, 4.22, 2.46], [3.31, 10.7, 4.17], [8.45, 5.44, 10.49], [0.06, 4.77, 5.48], [3.01, 5.12, 5.41], [5.83, 6.45, 4.26], [0.78, 4.12, 10.69], [7.36, 7.71, 1.44], [1.63, 0.56, 6.45], [5.09, 10.65, 6.72], [5.79, 9.69, 3.24], [10.58, 7.09, 1.31], [0.44, 5.66, 8.33], [1.2, 6.26, 3.54], [2.02, 9.28, 2.19], [5.46, 10.42, 0.59], [7.62, 3.98, 4.74], [6.9, 4.55, 2.04], [3.09, 4.52, 8.93], [4.37, 1.9, 1.6], [4.12, 7.21, 7.39], [0.09, 2.9, 7.41], [3.2, 2.57, 6.79], [0.82, 9.66, 10.65], [8.34, 10.12, 0.58], [1.28, 9.02, 7.96], [7.6, 0.11, 8.49], [7.8, 0.09, 5.03], [5.35, 4.46, 6.84], [9.17, 8.16, 9.42], [4.73, 3.11, 4.35], [6.03, 8.25, 9.5], [2.34, 6.67, 10.2], [7.15, 2.22, 0.58], [7.66, 2.3, 7.01], [8.85, 6.82, 3.99]], "Zn": [[2.59, 7.74, 8.49], [7.88, 6.15, 2.41], [8.1, 3.03, 2.34], [8.12, 9.84, 6.78], [7.4, 7.17, 5.17], [1.54, 7.92, 0.71], [7.61, 9.31, 9.58], [3.48, 3.22, 2.74], [9.31, 1.53, 7.73], [10.34, 9.7, 9.03], [10.6, 7.68, 3.43], [5.25, 7.78, 2.88], [9.05, 10.61, 3.61], [3.51, 0.75, 5.89], [0.19, 2.63, 2.83], [6.01, 9.99, 5.11], [2.15, 10.43, 9.32], [7.95, 2.07, 5.06], [4.68, 5.53, 8.29], [0.65, 2.2, 10.46], [6.92, 6.77, 10.47], [6.18, 1.23, 7.8], [5.9, 4.51, 3.72], [3.69, 2.77, 8.92], [5.22, 8.83, 7.69], [7.24, 4.23, 6.73], [8.41, 1.1, 10.39], [6.98, 9.69, 1.79], [4.4, 0.33, 2.67], [4.09, 5.88, 0.39], [2.93, 6.41, 2.87], [6.94, 4.15, 0.08], [4.18, 6.72, 5.51], [10.19, 5.23, 0.9], [9.29, 6.31, 8.9], [9.28, 8.37, 0.81], [9.3, 4.87, 4.29]]}}, "density": {"method": "The volume that VASP's r²SCAN+rVV10 gave after the learned potential's quench.", "known_error": "It was 4% from the measured density (root mean square) in 45 oxide glasses and dense films.", "g_per_cm3": 4.75}, "thermal_conductivity": {"method": "Calculated by the harmonic theory of Allen and Feldman, in r²SCAN+rVV10 without spin, by our plane-wave PAW DFT code. That relaxed the cell's atoms again at its volume, to 0.003 eV/Å, and found its force constants by perturbation theory, at 500 eV and Γ. They were interpolated to 4×4×4 wavevectors, with the long-ranged forces of the Born charges. A mode's diffusivity sums its couplings to the others by the heat flux, and we gave that sum's delta function a Gaussian's standard deviation of 1 meV, which is four spacings of the lower half of the modes. The modes have Bose–Einstein statistics, and the structure is frozen at every temperature. Anharmonicity, the long free paths of sound waves, any electrons' heat and a film's interfaces are left out.", "known_error": "It usually reads low, and it failed its check on films. For about 55 bulk oxide glasses at room temperature, it gave a median 0.8 of the measured value, and 0.65 to 1.1 for eight in ten. About a quarter of those were measured as diffusivities, which we multiplied by our own heat capacities. For 19 oxide and nitride films the median was 0.8 too, but that range was 0.5 to 1.6, and it predicted the changes between one laboratory's films no better than assuming none. In–Zn and In–Ga–Zn oxides read 0.45 to 0.75, and no oxide of Hf or Zr could be checked. Other temperatures are nearly unchecked, and the cold values can be much lower still, as Si₃N₄'s was at 100 K.", "at_300_k_w_per_m_k": 0.748, "along_x_y_and_z_at_300_k_w_per_m_k": [0.742, 0.764, 0.74], "by_temperature_w_per_m_k": {"100 K": 0.443, "150 K": 0.569, "200 K": 0.652, "250 K": 0.709, "300 K": 0.748, "400 K": 0.797, "500 K": 0.824, "600 K": 0.84}}, "dielectric_response": {"method": "Perturbation theory in r²SCAN+rVV10 by our DFT code, on a shifted 2×2×2 mesh, with the ions' part from the harmonic modes at Γ. One soft mode can dominate that part in a cell.", "known_error": "These weren't themselves checked against measurements. In 356 oxide cells both constants were a median 2% above those of a method in VASP, whose static constant erred by about 25% against measured oxides. That one was 1.6 to 1.8 times too high for five of nine films with much La or Zr, and only 0.4 to 0.6 of the four highest measured constants, those of Nb₂O₅, SrTa₂O₆, LaLuO₃ and a bismuth borate.", "electronic_dielectric_constant": 3.63, "static_dielectric_constant": 11.0, "mean_born_charges_e": {"Al": 2.61, "O": -1.95, "Zn": 2.03}}, "notes_on_the_results": {"remarks": ["1 of the 6 melts showed Bragg peaks at first, and ended amorphous only when cooled again, faster."]}, "run_times": ["r²SCAN+rVV10 relaxation, perturbation theory with a field and Allen–Feldman sums in our DFT code (99 atoms): 640 s on 16 vCPUs (AMD EPYC)."]}